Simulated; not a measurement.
{"material": "amorphous SiO₂/largely crystalline HfO₂ with an oxide layer of 50% Ga and 50% Ta", "family": "dipole layers between amorphous silica and largely crystalline hafnia", "design": {"dopant": "Ta", "codopant": "Ga", "share": 50}, "added_cations_1e14_per_cm2": {"Ga": 3.63, "Ta": 3.63}, "method": "Learned potentials made this structure. NEP89 quenched the two films, and PET-MAD relaxed them, and then, with every mass set to 25 u, melted the middle of the stack at 5000 K, held it at 3200 K for 4.5 ps, cooled it to 1400 K in 9 ps and then to 100 K, and relaxed it. r²SCAN at 500 eV (PAW, Γ point, dipole correction) then relaxed it for up to 12 steps, towards 0.12 eV/Å. Atoms tagged 0 stayed where the potentials put them, and those tagged 2 moved as one body. The undoped stacks' and crystalline oxides' values were calculated beforehand in the DFT code, with the same PAW files. A threshold shift is the vacuum step of a blank, which is the same stack with a layer of HfO₂, less this stack's.", "check_against_measurements": "This method missed its check: for six elements, differences between mean shifts were 0.32 V off, where 0.25 was allowed and predicting no change gives 0.44. That supports a large change's direction, and not its size. The other quantities are unchecked. No measured shift was compared for Ga.", "limits": "There is no silicon channel, gate metal or fixed charge, and the layer was put at the interface by hand. The potentials have no explicit long-range electrostatics. PET-MAD's energies favour large dipoles more than r²SCAN's do, so it probably exaggerates differences between layers. The slab's free faces can set its gap. The melt's height is fixed by an assumed volume for each oxide, which the added thickness mostly repeats.", "note": "This is one small glass. Its step scatters from glass to glass by 0.6 to 1.2 V, depending on the layer, so only the mean of many is a prediction. A state's shares are as the DFT code divides it among the atoms, and another division would give other shares.", "zero_of_the_shifts": "The blank only adds HfO₂ to HfO₂, which should shift nothing, yet its vacuum step lies 0.26 ± 0.05 V from that of the stack with no layer, for an unknown cause. So the zero of these shifts is unsure by about that much, and those from the blank were mostly more negative than the measured ones.", "threshold_shift_of_all_cells_V": {"mean": 0.022, "standard_error": 0.058, "cells": 127, "mean_from_the_stack_with_no_layer": 0.29}, "r2SCAN": {"vacuum_step_hafnia_less_silica_eV": -1.609, "slab_gap_eV": 3.629, "highest_filled_state_shares": {"O": 0.95, "Si": 0.01, "Hf": 0.02, "Ta": 0.01, "Ga": 0.01}, "lowest_empty_state_shares": {"O": 0.35, "Si": 0.0, "Hf": 0.08, "Ta": 0.55, "Ga": 0.02}, "threshold_shift_V": 0.593, "largest_force_left_eV_per_angstrom": 0.115, "dopants": {"Ga": {"effective_coordination_number": 4.28, "oxygen_bond_angstrom": 1.886, "share_of_its_oxygens_on_Si": 0.12, "share_of_its_oxygens_on_Hf": 0.71}, "Ta": {"effective_coordination_number": 4.57, "oxygen_bond_angstrom": 1.924, "share_of_its_oxygens_on_Si": 0.12, "share_of_its_oxygens_on_Hf": 0.65}}, "Si_O_Si_bridges": 44, "oxygens_on_one_Si": 8, "O_O_bonds": 0}, "structure_from_the_learned_potentials": {"cell_angstrom": [10.5, 10.5, 29.0], "elements": "O Si O O O Si Si Si Si O O Si O O O O Si O O O O O O Si O Si O O O O O Si O O O O Si O O Si O O Si O Si Si O O O Si Si Si Si O Si Si O Si O O O Si Si O O O O O O O O O O Hf O O O Hf Hf Hf O O O Hf O O O O Hf Hf Hf Hf O Hf Hf O O O O O Hf Hf O O O Hf Hf Hf O O O O O O O Hf O O O O O O O Hf O O Hf Hf Hf O O Hf O O O O Hf O O O O O O Hf Ta O O O O Ga O O O Ta O Ga Ta O O Ta O Ga O O O Ga O O", "tags": "100111011111110000011000110101110111101010111000010100011101000001110001222211122121211111112122112221212221222211121112211212122111221122112212111111111111111111111111", "positions_angstrom": [[4.756, 10.268, 12.06], [4.524, 10.298, 5.737], [1.972, 4.996, 6.283], [3.141, 10.416, 9.766], [0.308, 4.712, 10.327], [4.918, 3.489, 11.936], [3.104, 3.962, 6.853], [0.3, 7.897, 12.017], [5.368, 8.921, 11.366], [1.176, 9.051, 9.213], [7.444, 5.826, 13.199], [1.699, 9.981, 10.412], [4.315, 2.299, 12.817], [9.447, 2.56, 9.991], [4.598, 0.019, 7.375], [3.506, 0.895, 5.073], [0.924, 6.164, 6.748], [7.426, 4.479, 6.13], [9.435, 8.549, 8.447], [0.775, 6.429, 12.58], [6.79, 8.518, 11.996], [1.912, 10.171, 6.678], [0.801, 6.593, 8.317], [9.848, 1.529, 6.081], [1.508, 8.956, 11.712], [7.773, 4.414, 12.531], [3.828, 8.836, 5.512], [0.683, 0.725, 10.563], [4.62, 3.964, 6.186], [6.476, 3.496, 12.245], [4.972, 5.874, 9.99], [0.167, 7.831, 9.127], [3.237, 8.404, 8.031], [9.068, 1.115, 12.167], [4.304, 4.971, 12.404], [2.534, 5.976, 10.792], [3.854, 0.733, 12.988], [7.57, 10.186, 7.33], [8.734, 3.425, 13.416], [2.565, 8.672, 6.557], [9.648, 8.448, 12.972], [9.697, 3.078, 6.488], [8.926, 1.807, 13.634], [4.346, 7.68, 11.783], [4.056, 6.192, 11.29], [2.15, 1.126, 5.956], [9.974, 0.565, 7.394], [9.91, 5.659, 6.364], [6.497, 2.114, 6.717], [4.723, 4.483, 9.198], [7.138, 0.727, 6.146], [9.62, 1.118, 10.654], [8.919, 4.444, 6.836], [8.658, 4.427, 8.454], [4.135, 9.626, 8.659], [9.326, 4.147, 9.922], [5.306, 9.124, 9.708], [1.252, 5.285, 11.493], [6.092, 4.233, 8.332], [2.248, 0.786, 12.752], [2.488, 2.455, 6.852], [8.942, 10.105, 8.212], [6.124, 3.7, 6.789], [1.508, 7.546, 6.074], [8.492, 1.073, 5.302], [8.368, 4.74, 11.058], [8.727, 0.135, 9.726], [10.172, 7.404, 10.592], [3.309, 4.565, 8.318], [6.03, 0.002, 5.201], [0.724, 1.404, 5.224], [4.579, 3.331, 10.35], [3.582, 2.749, 22.109], [5.332, 3.866, 22.39], [0.085, 5.276, 21.908], [5.325, 5.236, 23.859], [10.22, 6.937, 17.895], [6.94, 0.39, 19.802], [7.147, 5.597, 19.79], [7.085, 1.283, 23.499], [7.082, 0.026, 21.918], [8.962, 4.115, 20.046], [1.831, 10.486, 23.871], [3.496, 0.274, 19.819], [7.079, 8.0, 22.1], [5.32, 9.402, 20.201], [1.797, 9.427, 20.28], [0.22, 9.565, 18.329], [1.749, 8.143, 18.458], [5.336, 8.119, 18.51], [0.09, 5.477, 19.732], [1.945, 2.878, 18.566], [3.57, 5.276, 21.908], [8.569, 2.812, 18.246], [8.836, 3.864, 22.393], [8.829, 5.239, 23.86], [8.932, 4.193, 16.727], [5.368, 6.68, 19.97], [8.837, 10.487, 23.87], [5.332, 10.487, 23.873], [5.33, 9.117, 22.4], [3.649, 5.432, 19.758], [3.579, 0.025, 21.916], [3.498, 9.289, 18.387], [0.084, 2.749, 22.111], [3.576, 6.528, 23.494], [1.832, 3.867, 22.396], [0.112, 0.425, 19.867], [0.084, 0.027, 21.912], [0.078, 8.001, 22.103], [5.336, 2.429, 23.919], [1.824, 7.68, 23.923], [8.916, 6.728, 19.928], [1.849, 1.514, 20.122], [3.228, 1.26, 17.927], [3.583, 1.28, 23.499], [6.92, 4.241, 18.381], [3.91, 0.257, 14.532], [3.764, 6.669, 18.093], [1.835, 2.429, 23.927], [5.33, 7.677, 23.921], [8.981, 6.677, 15.262], [8.939, 9.214, 16.729], [7.077, 6.53, 23.489], [3.784, 3.852, 18.401], [7.075, 5.275, 21.904], [3.723, 10.321, 16.431], [8.83, 9.117, 22.396], [0.084, 1.278, 23.5], [0.224, 1.771, 18.162], [8.791, 1.378, 19.872], [7.889, 7.742, 13.521], [7.086, 2.75, 22.106], [8.826, 7.679, 23.92], [8.715, 1.171, 16.851], [1.87, 4.131, 20.254], [1.828, 9.117, 22.397], [3.578, 8.0, 22.109], [3.574, 5.627, 15.071], [4.752, 8.415, 16.422], [1.829, 5.237, 23.87], [8.833, 2.43, 23.926], [8.789, 9.346, 20.108], [0.078, 6.531, 23.493], [2.336, 4.423, 14.322], [10.254, 1.54, 14.514], [5.132, 1.462, 20.036], [7.698, 1.084, 14.439], [5.34, 4.217, 20.36], [10.386, 0.309, 16.785], [0.841, 5.057, 15.176], [7.188, 7.101, 18.192], [0.693, 4.492, 18.039], [9.968, 5.65, 16.352], [2.429, 2.759, 15.032], [5.439, 3.021, 18.895], [7.356, 10.458, 15.96], [1.541, 0.166, 15.946], [6.806, 1.842, 18.355], [8.697, 8.307, 18.451], [1.719, 4.117, 12.539], [3.546, 7.021, 16.223], [5.642, 0.449, 16.455], [6.996, 9.547, 18.232], [7.108, 8.953, 14.877], [1.522, 1.171, 14.372], [1.796, 6.65, 19.8], [1.967, 7.886, 16.507]]}, "structure_after_r2SCAN": {"cell_angstrom": [10.5, 10.5, 29.0], "elements": "O Si O O O Si Si Si Si O O Si O O O O Si O O O O O O Si O Si O O O O O Si O O O O Si O O Si O O Si O Si Si O O O Si Si Si Si O Si Si O Si O O O Si Si O O O O O O O O O O Hf O O O Hf Hf Hf O O O Hf O O O O Hf Hf Hf Hf O Hf Hf O O O O O Hf Hf O O O Hf Hf Hf O O O O O O O Hf O O O O O O O Hf O O Hf Hf Hf O O Hf O O O O Hf O O O O O O Hf Ta O O O O Ga O O O Ta O Ga Ta O O Ta O Ga O O O Ga O O", "tags": "100111011111110000011000110101110111101010111000010100011101000001110001222211122121211111112122112221212221222211121112211212122111221122112212111111111111111111111111", "positions_angstrom": [[4.745, 10.313, 11.936], [4.524, 10.298, 5.737], [1.972, 4.996, 6.283], [3.146, 10.474, 9.705], [0.296, 4.776, 10.291], [4.942, 3.546, 11.916], [3.104, 3.962, 6.853], [0.375, 8.004, 11.994], [5.385, 8.945, 11.339], [1.173, 9.101, 9.172], [7.501, 5.989, 13.229], [1.701, 10.067, 10.343], [4.495, 2.315, 12.808], [9.363, 2.649, 10.094], [4.598, 0.019, 7.375], [3.506, 0.895, 5.073], [0.924, 6.164, 6.748], [7.426, 4.479, 6.13], [9.435, 8.549, 8.447], [0.894, 6.548, 12.554], [6.805, 8.595, 11.999], [1.912, 10.171, 6.678], [0.801, 6.593, 8.317], [9.848, 1.529, 6.081], [1.56, 9.076, 11.667], [7.798, 4.621, 12.468], [3.828, 8.836, 5.512], [0.68, 0.809, 10.486], [4.62, 3.964, 6.186], [6.485, 3.739, 12.172], [4.995, 5.866, 10.001], [0.191, 7.858, 9.107], [3.237, 8.404, 8.031], [9.096, 1.135, 12.17], [4.214, 5.0, 12.412], [2.539, 6.027, 10.719], [3.913, 0.787, 12.905], [7.57, 10.186, 7.33], [8.794, 3.587, 13.241], [2.565, 8.672, 6.557], [9.712, 8.57, 12.922], [9.697, 3.078, 6.488], [8.964, 1.992, 13.549], [4.368, 7.701, 11.775], [4.045, 6.235, 11.252], [2.15, 1.126, 5.956], [9.974, 0.565, 7.394], [9.91, 5.659, 6.364], [6.497, 2.114, 6.717], [4.724, 4.487, 9.189], [7.138, 0.727, 6.146], [9.61, 1.174, 10.644], [8.919, 4.444, 6.836], [8.658, 4.427, 8.454], [4.135, 9.626, 8.659], [9.301, 4.23, 9.929], [5.304, 9.096, 9.683], [1.244, 5.367, 11.437], [6.092, 4.233, 8.332], [2.322, 0.996, 12.661], [2.488, 2.455, 6.852], [8.942, 10.105, 8.212], [6.124, 3.7, 6.789], [1.508, 7.546, 6.074], [8.492, 1.073, 5.302], [8.366, 4.976, 10.994], [8.733, 0.176, 9.714], [10.249, 7.453, 10.592], [3.309, 4.565, 8.318], [6.03, 0.002, 5.201], [0.724, 1.404, 5.224], [4.559, 3.352, 10.351], [3.783, 3.075, 21.939], [5.533, 4.192, 22.22], [0.286, 5.602, 21.738], [5.526, 5.563, 23.689], [10.524, 7.278, 17.711], [7.117, 0.704, 19.64], [7.36, 5.904, 19.611], [7.286, 1.609, 23.33], [7.284, 0.352, 21.748], [9.159, 4.438, 19.893], [2.032, 10.813, 23.702], [3.689, 0.625, 19.661], [7.28, 8.326, 21.931], [5.579, 9.719, 20.058], [1.986, 9.736, 20.104], [0.44, 9.909, 18.169], [1.986, 8.463, 18.373], [5.554, 8.434, 18.345], [0.311, 5.789, 19.579], [2.114, 3.166, 18.388], [3.771, 5.603, 21.739], [8.754, 3.09, 18.098], [9.037, 4.191, 22.223], [9.03, 5.566, 23.69], [9.163, 4.429, 16.593], [5.543, 6.957, 19.734], [9.038, 10.813, 23.7], [5.534, 10.814, 23.703], [5.531, 9.444, 22.23], [3.814, 5.724, 19.592], [3.78, 0.351, 21.746], [3.757, 9.588, 18.328], [0.286, 3.076, 21.941], [3.777, 6.854, 23.324], [2.034, 4.193, 22.227], [0.29, 0.762, 19.696], [0.285, 0.354, 21.742], [0.279, 8.328, 21.934], [5.537, 2.756, 23.75], [2.026, 8.006, 23.754], [9.152, 7.036, 19.732], [2.03, 1.839, 19.977], [3.306, 1.52, 17.774], [3.784, 1.606, 23.33], [7.122, 4.552, 18.217], [3.993, 0.234, 14.405], [3.76, 6.994, 17.962], [2.036, 2.756, 23.757], [5.531, 8.004, 23.752], [9.117, 6.92, 15.2], [9.159, 9.49, 16.56], [7.278, 6.856, 23.319], [3.971, 4.143, 18.236], [7.276, 5.602, 21.734], [3.705, 10.461, 16.306], [9.031, 9.444, 22.226], [0.285, 1.605, 23.33], [0.348, 2.139, 18.045], [8.95, 1.687, 19.742], [7.961, 7.913, 13.527], [7.287, 3.077, 21.936], [9.027, 8.006, 23.751], [8.846, 1.425, 16.76], [2.057, 4.438, 20.083], [2.029, 9.444, 22.227], [3.779, 8.327, 21.94], [3.674, 5.973, 14.932], [5.042, 8.604, 16.351], [2.03, 5.564, 23.7], [9.034, 2.756, 23.757], [9.001, 9.653, 19.925], [0.279, 6.858, 23.324], [2.51, 4.708, 14.142], [10.313, 1.789, 14.419], [5.314, 1.789, 19.873], [7.72, 1.374, 14.394], [5.535, 4.525, 20.188], [10.483, 0.549, 16.586], [1.025, 5.366, 15.044], [7.416, 7.412, 18.043], [0.929, 4.85, 17.862], [10.178, 5.903, 16.243], [2.594, 3.064, 14.896], [5.63, 3.344, 18.712], [7.406, 10.728, 15.908], [1.646, 0.56, 15.807], [6.966, 2.142, 18.177], [8.925, 8.607, 18.278], [1.681, 4.198, 12.482], [3.742, 7.337, 16.08], [5.677, 0.651, 16.369], [7.212, 9.862, 18.049], [7.24, 9.206, 14.84], [1.591, 1.528, 14.227], [1.973, 6.984, 19.739], [2.396, 8.598, 16.35]]}, "run_times": ["melt and quench of 2 cells with the learned potential PET-MAD, 64 runs (168 atoms): 1,980 to 5,431 s each on 4 vCPUs (AMD EPYC, Intel Xeon).", "r²SCAN relaxation, 128 runs (168 atoms): 87 to 1,129 s each on 16 vCPUs (AMD EPYC, Intel Xeon).", "HSE06 single point, 4 runs (168 atoms): 411 to 964 s each on 16 vCPUs (AMD EPYC, Intel Xeon)."]}